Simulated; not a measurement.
{"formula": "ZnAl2S4", "space_group": "Fd-3m", "property": "shifts of the vibrations at Γ with pressure", "method": {"name": "harmonic modes at Γ, from force constants by perturbation theory in r²SCAN, in cells with 2% less and more volume, with the shape and atoms relaxed", "program": "The DFT code, with our own scripts for the modes and their slopes", "known_error": "In our tests on 14 insulators without moments, half of 62 measured slopes, all under 10 cm⁻¹ per GPa, were met within 0.4, and nine in ten within 1.1."}, "notes": ["A Grüneisen parameter is −d ln ν/d ln V, and a slope is that times the frequency over the bulk modulus, both at zero pressure and 0 K.", "In our tests, two codes' Grüneisen parameters differed by up to 0.15 for lines above 170 cm⁻¹, and mostly by up to 0.4 for those from 90 to 150, and none under 90 was compared. For a line near 90 cm⁻¹ that pressure softens fast, they were −5.9 and −4.4.", "Polar modes are taken at their transverse frequencies.", "The remaining notes are on the crystal's structure and ground state.", "The gap in r²SCAN is typically 20 to 30% too narrow, by our tests."], "values": {"highest_mode_slope_cm-1_per_GPa": 7.0, "highest_mode_gruneisen_parameter": 1.51, "least_gruneisen_parameter_of_modes_from_50_cm-1": 0.0, "modes": [{"frequency_cm-1": 126, "symmetry": "T1u", "allowed_in": "infrared", "gruneisen_parameter": 0.3, "slope_cm-1_per_GPa": 0.4, "kinetic_energy_and_motion": "Zn 51%, S 30%, Al 19%"}, {"frequency_cm-1": 132, "symmetry": "T2g", "allowed_in": "Raman", "gruneisen_parameter": 0.9, "slope_cm-1_per_GPa": 1.3, "kinetic_energy_and_motion": "Zn 85%, S 15%"}, {"frequency_cm-1": 145, "symmetry": "T2u", "allowed_in": "neither Raman nor infrared", "gruneisen_parameter": 0.0, "slope_cm-1_per_GPa": -0.1, "kinetic_energy_and_motion": "Al 55%, S 45%"}, {"frequency_cm-1": 204, "symmetry": "Eu", "allowed_in": "neither Raman nor infrared", "gruneisen_parameter": 0.67, "slope_cm-1_per_GPa": 1.4, "kinetic_energy_and_motion": "Al 79%, S 21%"}, {"frequency_cm-1": 207, "symmetry": "T1g", "allowed_in": "neither Raman nor infrared", "gruneisen_parameter": 1.33, "slope_cm-1_per_GPa": 2.9, "kinetic_energy_and_motion": "S 100%"}, {"frequency_cm-1": 223, "symmetry": "Eg", "allowed_in": "Raman", "gruneisen_parameter": 1.12, "slope_cm-1_per_GPa": 2.6, "kinetic_energy_and_motion": "S 100%"}, {"frequency_cm-1": 280, "symmetry": "T2g", "allowed_in": "Raman", "gruneisen_parameter": 1.75, "slope_cm-1_per_GPa": 5.2, "kinetic_energy_and_motion": "S 89%; stretches Zn–S and Al–S"}, {"frequency_cm-1": 296, "symmetry": "T1u", "allowed_in": "infrared", "gruneisen_parameter": 1.62, "slope_cm-1_per_GPa": 5.1, "kinetic_energy_and_motion": "S 58%, Zn 23%, Al 20%; stretches Zn–S"}, {"frequency_cm-1": 307, "symmetry": "T2u", "allowed_in": "neither Raman nor infrared", "gruneisen_parameter": 2.01, "slope_cm-1_per_GPa": 6.5, "kinetic_energy_and_motion": "S 55%, Al 45%; stretches Al–S"}, {"frequency_cm-1": 338, "symmetry": "T1u", "allowed_in": "infrared", "gruneisen_parameter": 1.75, "slope_cm-1_per_GPa": 6.2, "kinetic_energy_and_motion": "Al 65%, S 35%; stretches Al–S"}, {"frequency_cm-1": 338, "symmetry": "Eu", "allowed_in": "neither Raman nor infrared", "gruneisen_parameter": 1.72, "slope_cm-1_per_GPa": 6.1, "kinetic_energy_and_motion": "S 79%, Al 21%; stretches Al–S"}, {"frequency_cm-1": 349, "symmetry": "T2g", "allowed_in": "Raman", "gruneisen_parameter": 1.42, "slope_cm-1_per_GPa": 5.2, "kinetic_energy_and_motion": "S 96%"}, {"frequency_cm-1": 380, "symmetry": "A2u", "allowed_in": "neither Raman nor infrared", "gruneisen_parameter": 0.73, "slope_cm-1_per_GPa": 2.9, "kinetic_energy_and_motion": "S 68%, Al 32%"}, {"frequency_cm-1": 410, "symmetry": "A1g", "allowed_in": "Raman", "gruneisen_parameter": 1.31, "slope_cm-1_per_GPa": 5.7, "kinetic_energy_and_motion": "S 100%; stretches Zn–S"}, {"frequency_cm-1": 430, "symmetry": "T1u", "allowed_in": "infrared", "gruneisen_parameter": 1.27, "slope_cm-1_per_GPa": 5.8, "kinetic_energy_and_motion": "Al 75%, S 25%; stretches Al–S"}, {"frequency_cm-1": 442, "symmetry": "A2u", "allowed_in": "neither Raman nor infrared", "gruneisen_parameter": 1.51, "slope_cm-1_per_GPa": 7.0, "kinetic_energy_and_motion": "Al 68%, S 32%; stretches Al–S"}], "bulk_modulus_GPa": 95}, "structure": {"origin_choice": 2, "cell": {"a": 10.017}, "sites": [["Zn", "8a", 0.125, 0.125, 0.125], ["Al", "16d", 0.5, 0.5, 0.5], ["S", "32e", 0.2593, 0.2593, 0.2593]], "relaxed_in": "r²SCAN", "starting_structure": "a measured one from the Crystallography Open Database"}, "ground_state": {"method": "r²SCAN", "program": "dft", "energy_above_hull_meV_per_atom": 0, "magnetic_order": "none"}, "notes_on_the_results": {"notes": ["A separate calculation of its harmonic spectrum, by frozen waves, found no imaginary mode at its own wavevectors."]}, "run_times": {"this_property": ["r²SCAN relaxation in a fixed cell (14 atoms, 6×6×6 k-mesh, 1 step): 8 s on 4 vCPUs (Intel Xeon 6975P-C).", "r²SCAN relaxation in a fixed cell, 2 runs (14 atoms, 6×6×6 k-mesh, 3 steps): 7 to 10 s each on 16 vCPUs (Intel Xeon).", "r²SCAN DFPT Γ-point phonons with their ground state, 3 runs (14 atoms, 4×4×4 k-mesh): 18 to 31 s each on 16 vCPUs (Intel Xeon), summing to 77 s.", "Together these used 26 vCPU-minutes."]}}